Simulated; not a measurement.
{"formula": "KCo4(PO4)3", "space_group": "Pnnm", "property": "band gap", "method": {"name": "HSE06, without phonons or spin–orbit coupling", "program": "dft", "known_error": "In our tests on 44 magnetic insulators of 3d metals, HSE06 missed the measured gap, mostly an edge of absorption, by 0.7 eV on average, and was usually too wide."}, "notes": ["The least direct gap is taken within one spin.", "Excitations within a partly filled d shell can absorb light far below this gap.", "Coordinates of k are in the reciprocal axes of the conventional cell.", "The remaining notes are on the crystal's structure and ground state.", "r²SCAN+U can choose the wrong magnetic order, or give one to a crystal that really has none."], "caution": "The crystal's structure or ground state is in some doubt; see the notes after the results.", "structure": {"cell": {"a": 9.638, "b": 16.551, "c": 6.16}, "sites": [["K", "4g", 0.2001, 0.0362, 0], ["Co", "4g", 0.0395, 0.5902, 0], ["Co", "4g", 0.481, 0.6407, 0], ["Co", "8h", 0.2509, 0.7974, 0.249], ["P", "4g", 0.0429, 0.2199, 0], ["P", "4g", 0.2924, 0.4626, 0], ["P", "4g", 0.456, 0.1665, 0], ["O", "4g", 0.106, 0.3079, 0], ["O", "4g", 0.1164, 0.7748, 0], ["O", "4g", 0.1339, 0.4776, 0], ["O", "4g", 0.3604, 0.5448, 0], ["O", "4g", 0.3838, 0.8238, 0], ["O", "4g", 0.3881, 0.2542, 0], ["O", "8h", 0.0924, 0.6223, 0.2978], ["O", "8h", 0.1004, 0.1813, 0.2071], ["O", "8h", 0.163, 0.9114, 0.3003]], "relaxed_in": "r²SCAN+U (U = 2.3 eV on Co)", "starting_structure": "a calculated one from the Materials Project"}, "values": {"band_gap_eV": 4.33, "gap_type": "between opposite spins", "valence_top_at": "Γ", "conduction_bottom_at": "zone-boundary point k = (0.5, 0, 0.5)", "least_direct_gap_eV": 4.61, "least_direct_gap_at": "zone-boundary point k = (0.5, 0.5, 0.5)", "sizes_of_the_largest_moments_within_atomic_spheres_μB": {"Co": 2.62}}, "ground_state": {"method": "r²SCAN+U", "program": "dft", "energy_above_hull_meV_per_atom": 2, "band_gap_eV": 3.2, "magnetic_order": "ferrimagnetic", "kind_of_order_is_decided_in_this_method": false}, "notes_on_the_results": {"notes": ["The valence top is in the majority spin, and the conduction bottom in the other.", "The remaining notes are on the crystal's structure and ground state.", "The magnetic order is undecided, since the lowest states are too close to rank with confidence."]}, "run_times": {"this_property": ["HSE06 single point with band energies (80 atoms, 6 k-points, bands at 2 k-points, spin-polarised): 3.2 min on 32 vCPUs (AMD EPYC)."]}}